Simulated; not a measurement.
{"formula": "NbRh3", "space_group": "Pm-3m", "property": "an error bar on a formation energy", "method": {"name": "BEEF-vdW's ensemble, starting from the crystal as relaxed in r²SCAN", "program": "VASP 6.6.1", "settings": {"compare": "elements"}, "run_in": "BEEF-vdW", "as_run": ["Energies in BEEF-vdW, by VASP. Each spread is one standard deviation over its ensemble of functionals, with the structures and densities held.", "The crystal was relaxed again in BEEF-vdW, without spin, as its ground state had no moments, and its volume grew by 3.3%."], "by_quantity": ["formation energy: BEEF-vdW, with its ensemble's spread"], "in_general": "The crystal, its elements and competing phases are relaxed in BEEF-vdW, a trained functional with an ensemble of variants (Wellendorff et al., 2012). Of our 124 nonmagnetic compounds, 65% had a measured enthalpy within one spread. BEEF-vdW's formation enthalpies were 0.18 eV per atom too shallow for insulators, 0.12 for carbides, nitrides and borides, and about right for intermetallics. The spread misses errors that all variants share, as in NiO. VASP gives the energies, their parts, forces and stresses, and ASE makes the ensemble's members from the parts. Our own scripts step the structures to their minima, take differences between phases, and work out the members' spread and shares."}, "notes": ["Energies in BEEF-vdW, by VASP. Each spread is one standard deviation over its ensemble of functionals, with the structures and densities held.", "It wasn't set against any competing phase."], "values": {"formation_energy_in_BEEF-vdW_in_eV_per_atom": -0.519, "spread_of_the_formation_energy_over_BEEF-vdW's_ensemble_in_eV_per_atom": 0.043}, "structure": {"cell": {"a": 3.866}, "sites": [["Nb", "1a", 0, 0, 0], ["Rh", "3c", 0, 0.5, 0.5]], "relaxed_in": "r²SCAN", "starting_structure": "a measured one from the Crystallography Open Database"}, "notes_on_the_results": {"notes": ["The crystal was relaxed again in BEEF-vdW, without spin, as its ground state had no moments, and its volume grew by 3.3%.", "Formation energy: −0.519 eV per atom, with a spread of 0.043, from bcc Nb (space group Im-3m) and fcc Rh (space group Fm-3m)."], "on_the_method": {"uncertainty_of_the_calculation": {"formation energy": "0.04 eV per atom"}}}, "run_times": {"this_calculation": ["VASP, BEEF-vdW single point (4 atoms, 5×5×5 k-mesh, light settings): 13 s on 16 vCPUs (Intel Xeon).", "The learned potential PET-OMat, finite-difference Hessian to precondition DFT's relaxation, 2 runs (4 atoms): 7 to 10 s each on 4 vCPUs (AMD EPYC).", "VASP, BEEF-vdW relaxation, 2 runs (4 atoms, 3 steps): 62 s (500 k-points) and 2.7 min (2,048 k-points) on 16 vCPUs (AMD EPYC).", "VASP, BEEF-vdW single point with its error ensemble, 3 runs: from 22 s (1 atom, 19×19×19 k-mesh) to 51 s (4 atoms, 2,048 k-points) on 16 vCPUs (AMD EPYC), summing to 1.7 min.", "Together these used 91 vCPU-minutes."]}}